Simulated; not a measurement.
{"formula": "SrZnNiF6", "space_group": "P-31c", "property": "surface energy and band edges", "of": {"face": "(1 0 -1 1)", "terminations": ["F (out of SrF2), with Zn at 0.31 Å, F at 0.89 Å, F at 1.14 Å, F at 1.47 Å and Ni at 1.71 Å beneath it as cut", "F, with SrF (out of SrF2) at 0.63 Å and Zn at 0.96 Å beneath it as cut"]}, "method": {"name": "r²SCAN+U (U = 2.4 eV on Ni) on a slab, with HSE06 for the band edges that are marked so", "program": "dft", "known_error": "Magnets with a gap are untested, and on ten faces of other crystals ionisation energies were on average 0.8 eV too low in r²SCAN and 0.4 eV off in HSE06, and up to 1.7 and 1.1 too low. No slab in those tests had a U."}, "notes": ["The slab was started in the crystal's magnetic order, and no other was tried at the face.", "The band edges are the crystal's own, and leave out the face's states in the gap, which either side may hold.", "The moments are sizes, for each element's outermost atoms, however deep those lie. Each is within a sphere whose radius is about 0.4 of its atom's shortest bond, so a change in that bond at the face changes the value by that alone.", "The cut isn't flat, but goes round some atoms.", "The cut breaks 6.6 Sr–F (2.44 Å), 5.0 Zn–F (2.03 Å) and 1.7 Ni–F (2.01 Å) bonds per nm², for the two new faces together.", "The slab's two sides differ, so its energy and stress are their means, and any pair of numbers is in the order of the terminations.", "With a U, the d or f electrons at a face may have several states, and no other was sought.", "The slab is bare and stoichiometric. A learned potential (PET-OMat) chose its cut and starting positions, from which r²SCAN+U relaxed it, with its middle held. A reconstruction may have been missed.", "The remaining notes are on the crystal's structure and ground state.", "In our tests on five chlorides and bromides, the gap in r²SCAN with a U was up to 1.5 eV too narrow. We have tested no fluoride, whose gap may be several eV too narrow.", "r²SCAN+U can choose the wrong magnetic order, or give one to a crystal that really has none."], "caution": "The crystal's structure or ground state is in some doubt; see the notes after the results.", "structure": {"cell": {"a": 5.279, "c": 10.448}, "sites": [["Sr", "2b", 0, 0, 0], ["Zn", "2c", "1/3", "2/3", 0.25], ["Ni", "2d", "2/3", "1/3", 0.25], ["F", "12i", 0.0031, 0.3658, 0.6434]], "relaxed_in": "r²SCAN+U (U = 2.4 eV on Ni)", "starting_structure": "a calculated one from the Alexandria database", "slab": {"atoms": 90, "thickness_A": 20.9, "surface_cell": {"a": 5.28, "b": 11.71, "gamma": 77.0}}}, "values": {"mean_surface_energy_J_per_m2": 0.69, "ionisation_energy_eV": [7.85, 7.33], "electron_affinity_eV": [2.49, 1.97], "ionisation_energy_hse06_eV": [8.4, 7.89], "electron_affinity_hse06_eV": [2.05, 1.55], "filled_surface_states_above_valence_top_eV": 0.45, "empty_surface_states_below_conduction_bottom_eV": 0.43, "mean_tensile_surface_stress_averaged_over_directions_N_per_m": 0.1, "outer_atoms_move_out_from_slab_middle_A": [{"F": 0.04}, {"F": -0.05}], "moment_within_spheres_of_topmost_atoms_μB": [{"Ni": 1.75}, {"Ni": 1.74}], "their_moment_within_spheres_in_the_crystal_μB": [{"Ni": 1.75}, {"Ni": 1.75}]}, "ground_state": {"method": "r²SCAN+U", "program": "dft", "energy_above_hull_meV_per_atom": 13, "magnetic_order": "ferromagnetic", "kind_of_order_is_decided_in_this_method": false}, "notes_on_the_results": {"notes": ["Another cut of this face gives 0.71 J/m², as the mean of its two sides.", "The remaining notes are on the crystal's structure and ground state.", "The magnetic order is undecided, since the lowest states are too close to rank with confidence.", "The gap depends on the order: in r²SCAN+U and on the same k-points, another state, with opposed spins and no net moment, has a gap that is 0.05 eV wider."]}, "run_times": {"this_property": ["The learned potential PET-OMat, first guess at the structure, which DFT may not use (18 atoms): 10 s on 4 vCPUs (AMD EPYC).", "The learned potential PET-OMat, screening and relaxations of candidate slabs, 4 runs: from 86 s (at most 96 atoms, 1 face) to 7.9 min (at most 96 atoms, 12 faces) on 16 vCPUs (AMD EPYC), summing to 15 min.", "r²SCAN+U relaxation in a fixed cell, 10 runs (8 k-points, spin-polarised, cell with vacuum): from 51 s (54 atoms, 4 steps) to 8.6 min (90 atoms, 7 steps) on 16 vCPUs (Intel Xeon), summing to 30 min.", "r²SCAN+U single point, 17 runs (spin-polarised, cell with vacuum): from 26 s (54 atoms, 6 k-points) to 2.8 min (90 atoms, 8 k-points) on 16 vCPUs (Intel Xeon), summing to 24 min.", "r²SCAN+U single point, 3 runs (18 atoms, spin-polarised): from 27 s (48 k-points) to 73 s (56 k-points) on 4 vCPUs (Intel Xeon), summing to 2.8 min.", "r²SCAN+U single point with band energies, 5 runs (90 atoms, 8 k-points, bands at 22 k-points, spin-polarised, cell with vacuum): 3.5 to 15 min each on 16 vCPUs (Intel Xeon), summing to 40 min.", "r²SCAN+U single point with band energies (18 atoms, 32 k-points, bands at 1 k-point, spin-polarised): 15 s on 4 vCPUs (Intel Xeon).", "HSE06 single point with band energies (18 atoms, 32 k-points, bands at 3 k-points, spin-polarised): 53 s on 16 vCPUs (AMD EPYC).", "HSE06 single point, 5 runs (54 atoms, spin-polarised, cell with vacuum): from 3.7 min (3 k-points) to 9.6 min (6 k-points) on 16 vCPUs (Intel Xeon), summing to 36 min.", "Together these used 39 vCPU-hours.", "These runs were for 5 cuts of its faces together."]}}